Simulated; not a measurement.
{"formula": "Co2HfSi", "space_group": "Cmcm", "property": "magnetic ordering temperature, exchange couplings and magnons", "method": {"name": "r²SCAN linear response, with a classical Monte Carlo", "program": "The DFT code and UppASD 6.0.2"}, "notes": ["The spins are turned slightly, with all the electrons free to relax, and the energy is mapped on E = −Σ J e·e over pairs of unit vectors, so a positive J favours parallel spins.", "The Curie–Weiss temperature is much rougher than an ordering temperature, and can have the wrong sign where couplings compete.", "A coupling's neighbours are the number of such pairs that an atom of its first site has, on average.", "With the same couplings, quantum spins S would have mean-field and Curie–Weiss temperatures (S + 1)/S times as large as these classical ones.", "The values leave out spin–orbit coupling.", "The remaining notes are on the crystal's structure and ground state.", "r²SCAN puts the magnetic metals Cr, Fe and Co too low in energy beside many of their compounds, so one that has been made can seem unstable, most of all where that element is among its competing phases.", "r²SCAN can choose the wrong magnetic order, or give one to a crystal that really has none."], "caution": "Some of these results are doubtful; see the notes after them.", "values": {"neel_temperature_K": 554, "mean_field_temperature_K": 799, "curie_weiss_temperature_K": -347, "model_keeps_the_order": true, "magnon_bandwidth_meV": 554, "fastest_magnon_speed_km_per_s": 120, "slowest_magnon_speed_km_per_s": 70, "mean_spins_with_what_they_induce_μB": {"Co": 1.01}, "chief_couplings": [{"pair": "Co–Co", "distance_Å": 2.75, "neighbours": 1, "spins": "opposed", "J_meV": -13.1}, {"pair": "Co–Co", "distance_Å": 2.78, "neighbours": 2, "spins": "opposed", "J_meV": -23.0}, {"pair": "Co–Co", "distance_Å": 2.87, "neighbours": 1, "spins": "opposed", "J_meV": -3.5}, {"pair": "Co–Co", "distance_Å": 3.19, "neighbours": 2, "spins": "parallel", "J_meV": 34.7}, {"pair": "Co–Co", "distance_Å": 4.05, "neighbours": 1, "spins": "opposed", "J_meV": -60.8}, {"pair": "Co–Co", "distance_Å": 4.29, "neighbours": 2, "spins": "opposed", "J_meV": -2.6}, {"pair": "Co–Co", "distance_Å": 5.9, "neighbours": 4, "spins": "opposed", "J_meV": -2.0}]}, "structure": {"cell": {"a": 3.189, "b": 9.952, "c": 6.793}, "sites": [["Co", "8f", 0, 0.1405, 0.0478], ["Hf", "4c", 0, 0.4632, 0.25], ["Si", "4c", 0, 0.7382, 0.25]], "relaxed_in": "r²SCAN", "starting_structure": "a calculated one from the Alexandria database"}, "ground_state": {"method": "r²SCAN", "program": "dft", "energy_above_hull_meV_per_atom": 50, "magnetic_order": "antiferromagnetic"}, "notes_on_the_results": {"notes": ["In this calculation it is an insulator, with a gap of 0.32 eV. That is judged on a k-mesh, between whose points so narrow a gap may close.", "All of one atom's couplings add up to: Co +207 meV. In such a sum each counts as positive where it favours this order. The model fades them out between 7 and 14 Å, and each sum is of the faded ones, though the chief couplings are given whole. In the model, parallel spins lie 148 meV per spin above this order, with the structure held.", "In the model this order is stable against every small turn, so no spiral, canting or other order lies lower.", "The magnons are from linear spin-wave theory without anisotropy. The highest magnons lie above this calculation's gap of about 0.32 eV, though the theory assumes that they lie far below the electrons' own excitations. So their bandwidth may be far too high.", "The response is on a k-mesh of 324 points, with a smearing of 0.05 eV.", "The remaining notes are on the crystal's structure and ground state.", "Calculated moments can open a gap as narrow as this crystal's in one that is really a metal, as r²SCAN's do in TaSe₂, though a real gap may also be wider."]}, "run_times": {"this_property": ["r²SCAN single point (8 atoms, 144 k-points, spin-polarised, light settings): 25 s on 4 vCPUs (Intel Xeon).", "r²SCAN single point with exchange couplings (8 atoms, 324 k-points, spin-polarised): 3.8 min on 16 vCPUs (Intel Xeon).", "UppASD, classical Heisenberg Monte Carlo temperature scan with the model's ground state and spin waves (4 spins and 860 couplings per cell, supercells of some thousands of spins): 5.8 min on 2 vCPUs (AMD EPYC).", "Together these used 75 vCPU-minutes."]}}